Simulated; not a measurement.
{"formula": "SnSe", "space_group": "Pnma", "property": "quasiparticle band gap", "method": {"name": "G₀W₀ from r²SCAN, without phonons or spin–orbit coupling, but for the values that name the coupling", "program": "dft", "known_error": "In our tests on 16 semiconductors with heavy atoms, none an oxide, G₀W₀ from r²SCAN missed the measured band gap by 0.2 eV on average without spin–orbit coupling, and by 0.13 with it."}, "notes": ["For the gap with spin–orbit coupling, each band edge is moved as the coupling moves it in r²SCAN.", "The DFT code gives the quasiparticle levels, and our own scripts extrapolate them in plane waves and k-points and interpolate them onto a denser mesh of k-points.", "Coordinates of k are in the reciprocal axes of the conventional cell."], "values": {"band_gap_eV": 1.19, "gap_type": "indirect", "valence_top_at": "near k = (0, 0, 0.33)", "conduction_bottom_at": "near k = (0, 0.33, 0)", "least_direct_gap_eV": 1.5, "least_direct_gap_at": "near k = (0, 0.32, 0)", "numerical_error_eV": 0.06, "quasiparticle_weight_at_valence_top": 0.77, "quasiparticle_weight_at_conduction_bottom": 0.79, "gap_between_the_same_states_in_r²SCAN_eV": 0.89, "gap_between_the_same_states_with_bare_exchange_eV": 4.7, "band_gap_with_spin_orbit_eV": 1.16, "least_direct_gap_with_spin_orbit_eV": 1.48}, "measured": ["Measured: band gap 0.9 eV (orthorhombic).", "Measured: band gap 0.9 eV (Pnma, indirect).", "Measured: band gap 0.88 eV (B29).", "Measured: smallest direct gap 1.05 eV (orthorhombic layered Pmcn, 300 K, polarised white-light reflection/transmission).", "Measured: smallest direct gap 1.07 eV (orthorhombic (GeS-type, Pnma), single crystal, 20 K, photoreflectance).", "Measured: smallest direct gap 1.2 eV (orthorhombic, 300 K)."], "structure": {"cell": {"a": 11.528, "b": 4.121, "c": 4.576}, "sites": [["Sn", "4c", 0.1179, 0.25, 0.1161], ["Se", "4c", 0.3536, 0.25, 0.0145]], "relaxed_in": "r²SCAN+rVV10", "starting_structure": "a calculated one from the Materials Project"}, "ground_state": {"method": "r²SCAN+rVV10", "program": "dft", "energy_above_hull_meV_per_atom": 0, "band_gap_eV": 0.87, "band_gap_with_spin_orbit_eV": 0.84, "magnetic_order": "none"}, "notes_on_the_results": {"notes": ["G₀W₀ starts from r²SCAN without rVV10, whose gap on this structure is 0.89 eV.", "On 240 k-points, with the screening and the empty bands cut off at 100 eV, G₀W₀'s gap is an unconverged 1.04 eV. Extrapolating the mesh, from 30 and 240 points, changes that by 0.00 eV. Extrapolating the basis, by runs with harder PAW files and cutoffs of up to 260 eV on a coarser mesh, and by a remainder that is fitted to higher cutoffs in small cells, changes it by +0.14 eV. An edge lies between the mesh's points, where the correction is interpolated. The numerical error is about ±0.06 eV, mostly from the basis."]}, "run_times": {"this_property": ["G₀W₀@r²SCAN quasiparticle energies with their ground state, 4 runs (8 atoms): from 2.0 min (4 k-points, 554 bands, 100 eV screening cutoff) to 14 min (30 k-points, 554 bands, 100 eV screening cutoff) on 4 vCPUs (Intel Xeon), summing to 30 min.", "G₀W₀@r²SCAN quasiparticle energies with their ground state (8 atoms, 4 k-points, 2,146 bands, 260 eV screening cutoff): 13 min on 16 vCPUs (Intel Xeon).", "r²SCAN+rVV10 single point with band energies, 2 runs (8 atoms, 48 k-points): 12 s (bands at 27 k-points) and 19 s (bands at 3 k-points) on 4 vCPUs (Intel Xeon).", "G₀W₀@r²SCAN quasiparticle energies with their ground state (8 atoms, 240 k-points, 554 bands, 100 eV screening cutoff): 2.8 min on 16 vCPUs (Intel Xeon).", "r²SCAN+rVV10 single point with band energies (8 atoms, 48 k-points, bands at 48 k-points): 12 s on 4 vCPUs (Intel Xeon).", "r²SCAN single point, 2 runs (8 atoms): 15 s (48 k-points) and 17 s (192 k-points) on 4 vCPUs (Intel Xeon).", "r²SCAN single point with band energies, 4 runs (8 atoms, 48 k-points): from 12 s (bands at 3 k-points) to 32 s (bands at 84 k-points) on 4 vCPUs (Intel Xeon), summing to 77 s.", "r²SCAN+SOC single point with band energies (8 atoms, 48 k-points, with a search for the band edges): 4.5 min on 16 vCPUs (Intel Xeon).", "Together these used 7.6 vCPU-hours."]}}